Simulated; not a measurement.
{"material": "amorphous Sr₀.₇Ti₀.₃O₁.₃ on Si", "family": "amorphous insulators on silicon, germanium and other cubic channels", "design": {"channel": "Si", "host": "Sr", "guest": "Ti", "share": 0.3, "nitrogen": 0}, "what": "one periodic stack of amorphous Sr₀.₇Ti₀.₃O₁.₃ and Si(001), with two interfaces", "formula": "Sr35Ti15O81Si88", "method": "A stack is periodic, with two abrupt interfaces on Si(001), and has no native oxide, interlayer, hydrogen or fixed charge. The insulator has just enough extra anions to take the electrons of the faces' cut bonds. The insulator was melted and quenched between the faces by the learned potential PET-MAD, with every mass set to 25 u, under restraints that keep the channel whole, its back bonds free of anions, the anions apart and the film unpolarised. Then r²SCAN relaxed it for up to about eight steps at one k-point, with the channel's inner planes held, and lined up the two sides by the potentials at their atoms. The insulator's edges are medians over 6 cells of the glass alone, which PET-MAD quenched and r²SCAN relaxed. They are from PBE0 with 1/ε∞ of exact exchange, in one snapshot of PET-MAD's zero-point and 300 K vibrations. The channel's edges are HSE06's at r²SCAN's lattice, with the valence edge raised as spin–orbit coupling raises r²SCAN's. The code is our DFT code, but for the channel's lattice and spin–orbit shift and the glass's ε∞, which are VASP's.", "check_against_measurements": {"summary": "This method failed its check, against internal photoemission from one group on 12 channels and photoemission from seven groups on silicon. Between channels, a change in the insulator's conduction edge over the channel's valence edge was 0.68 eV off (root mean square), where 0.5 was allowed and predicting no change gives 0.70. A change of insulator was 0.69 eV off for electrons, against 0.64, and 0.87 for holes, against 0.92. Without silica, both were about twice as far off as predicting no change. Against internal photoemission, the conduction edges of insulators other than silica lay 0.5 eV too low on silicon, on average, and 0.5 eV too high on germanium. Barriers for holes were 0.7 eV too high on average, and Al₂O₃'s and HfO₂'s on silicon 0.9 to 2.3 eV too high. Nine of the alloy channels weren't compared, SiGe among them. The channel's gap, which the barrier for electrons subtracts, is unchecked, as are the density, the permittivity and the bonds.", "properties": {}}, "caveats": ["The potential feels no long-range field, and it sets where the ions near the interface end up, and so the interface's dipole. Melting eight pairs again in r²SCAN moved their mean barriers by up to 0.7 eV, and the standard errors leave that out.", "A stack has a gap if r²SCAN gives it over 0.3 eV at its one k-point. The others are averaged in, and the mean is unsound if they are the majority.", "By our own rule, a cell is partly crystallised if its cations' strongest Bragg peak is over half a perfect crystal's. Glassy ones have 0.15 to 0.4 of it, and some lie between.", "The hybrid's gaps of these glasses can miss those of real films by about 2 eV either way. Silica's is 9.9 eV against a measured 8.9 (Afanas'ev and Stesmans, 2000)."], "this_stack": {"electron_barrier_ev": 1.269, "hole_barrier_ev": 3.066, "r2scan_gap_at_one_k_point_ev": 1.2}, "mean_of_all_stacks": {"electron_barrier_ev": 1.476, "hole_barrier_ev": 2.86, "percent_with_a_gap": 90.0}, "partly_crystallised": false, "strongest_bragg_peak_of_the_cations": 0.214, "mean_atom_of_the_channel_faces": {"bonds_to_insulator_anions": 2.0, "bonds_to_insulator_cations": 0.0, "bonds_along_the_face": 0.0, "share_with_under_four_bonds": 0.0}, "largest_force_left_ev_angstrom": 0.06, "quench_ps": 13.8, "structure_from_learned_potential": {"lattice_angstrom": [[10.88, 0.0, 0.0], [0.0, 10.88, 0.0], [0.0, 0.0, 34.377]], "sites_fractional": [["Si", 0.0199, 0.0137, 0.3974], ["Si", 0.2249, 0.2264, 0.3984], ["Si", 0.9805, 0.4688, 0.3943], ["Si", 0.2654, 0.772, 0.3932], ["Si", 0.4808, 0.979, 0.3965], ["Si", 0.7703, 0.2669, 0.3948], ["Si", 0.5286, 0.5115, 0.3928], ["Si", 0.7284, 0.7303, 0.3983], ["Si", 0.1232, 0.3652, 0.3554], ["Si", 0.3746, 0.1264, 0.3583], ["Si", 0.1239, 0.8778, 0.3548], ["Si", 0.3756, 0.6211, 0.3568], ["Si", 0.6335, 0.3731, 0.3536], ["Si", 0.8796, 0.1233, 0.3569], ["Si", 0.6264, 0.8739, 0.3575], ["Si", 0.8753, 0.6242, 0.3584], ["Si", 0.9982, 0.2466, 0.3154], ["Si", 0.2521, 0.0025, 0.3164], ["Si", 0.9986, 0.7488, 0.3173], ["Si", 0.2483, 0.4974, 0.3173], ["Si", 0.4993, 0.2492, 0.3172], ["Si", 0.7509, 1.0, 0.3177], ["Si", 0.5, 0.7498, 0.3169], ["Si", 0.7536, 0.5034, 0.3157], ["Si", 0.125, 0.125, 0.2769], ["Si", 0.375, 0.375, 0.2769], ["Si", 0.125, 0.625, 0.2769], ["Si", 0.375, 0.875, 0.2769], ["Si", 0.625, 0.125, 0.2769], ["Si", 0.875, 0.375, 0.2769], ["Si", 0.625, 0.625, 0.2769], ["Si", 0.875, 0.875, 0.2769], ["Si", 0.0, 0.0, 0.2374], ["Si", 0.25, 0.25, 0.2374], ["Si", 0.0, 0.5, 0.2374], ["Si", 0.25, 0.75, 0.2374], ["Si", 0.5, 0.0, 0.2374], ["Si", 0.75, 0.25, 0.2374], ["Si", 0.5, 0.5, 0.2374], ["Si", 0.75, 0.75, 0.2374], ["Si", 0.125, 0.375, 0.1978], ["Si", 0.375, 0.125, 0.1978], ["Si", 0.125, 0.875, 0.1978], ["Si", 0.375, 0.625, 0.1978], ["Si", 0.625, 0.375, 0.1978], ["Si", 0.875, 0.125, 0.1978], ["Si", 0.625, 0.875, 0.1978], ["Si", 0.875, 0.625, 0.1978], ["Si", 0.0, 0.25, 0.1582], ["Si", 0.25, 0.0, 0.1582], ["Si", 0.0, 0.75, 0.1582], ["Si", 0.25, 0.5, 0.1582], ["Si", 0.5, 0.25, 0.1582], ["Si", 0.75, 0.0, 0.1582], ["Si", 0.5, 0.75, 0.1582], ["Si", 0.75, 0.5, 0.1582], ["Si", 0.125, 0.125, 0.1187], ["Si", 0.375, 0.375, 0.1187], ["Si", 0.125, 0.625, 0.1187], ["Si", 0.375, 0.875, 0.1187], ["Si", 0.625, 0.125, 0.1187], ["Si", 0.875, 0.375, 0.1187], ["Si", 0.625, 0.625, 0.1187], ["Si", 0.875, 0.875, 0.1187], ["Si", 0.9995, 0.0005, 0.077], ["Si", 0.2496, 0.2505, 0.0778], ["Si", 0.0022, 0.4969, 0.0788], ["Si", 0.2498, 0.7502, 0.0794], ["Si", 0.503, 0.9977, 0.0806], ["Si", 0.7511, 0.25, 0.0782], ["Si", 0.4996, 0.5006, 0.0776], ["Si", 0.7499, 0.7506, 0.0779], ["Si", 0.1246, 0.3739, 0.0363], ["Si", 0.3818, 0.1219, 0.0416], ["Si", 0.1264, 0.8711, 0.0382], ["Si", 0.3749, 0.6307, 0.0385], ["Si", 0.6245, 0.373, 0.0379], ["Si", 0.8753, 0.1282, 0.0361], ["Si", 0.6233, 0.8779, 0.0387], ["Si", 0.8782, 0.6234, 0.0396], ["Si", 0.9775, 0.274, 0.9935], ["Si", 0.2716, 0.9866, 0.0022], ["Si", 0.0218, 0.7219, 0.9984], ["Si", 0.2346, 0.5221, 0.9991], ["Si", 0.5191, 0.2234, 0.9992], ["Si", 0.729, 0.0184, 0.9984], ["Si", 0.4785, 0.7769, 0.998], ["Si", 0.7677, 0.4857, 0.0002], ["O", 0.7666, 0.998, 0.8167], ["Sr", 0.9462, 0.2845, 0.7692], ["Sr", 0.6192, 0.5762, 0.4844], ["O", 0.2153, 0.7356, 0.436], ["Sr", 0.2762, 0.5142, 0.4495], ["Sr", 0.6154, 0.3626, 0.8276], ["O", 0.108, 0.2379, 0.5354], ["O", 0.3587, 0.7893, 0.5358], ["O", 0.3337, 0.5767, 0.7043], ["Sr", 0.0072, 0.9861, 0.9433], ["Ti", 0.2318, 0.432, 0.8291], ["O", 0.155, 0.8585, 0.7334], ["O", 0.8949, 0.8851, 0.8817], ["O", 0.5178, 0.0153, 0.4405], ["O", 0.2084, 0.0651, 0.9689], ["O", 0.2506, 0.1225, 0.8796], ["O", 0.9774, 0.059, 0.7465], ["Ti", 0.7556, 0.9791, 0.6261], ["O", 0.6314, 0.9225, 0.8861], ["Sr", 0.4165, 0.8592, 0.9089], ["Sr", 0.243, 0.2704, 0.6841], ["O", 0.8827, 0.5964, 0.8766], ["Sr", 0.7876, 0.9643, 0.7191], ["Sr", 0.4956, 0.2385, 0.4638], ["O", 0.2941, 0.4729, 0.9598], ["O", 0.0979, 0.3894, 0.7222], ["O", 0.6185, 0.3708, 0.5091], ["Ti", 0.9861, 0.4234, 0.6856], ["Ti", 0.8538, 0.5352, 0.8279], ["O", 0.7051, 0.2258, 0.7666], ["Ti", 0.6455, 0.0946, 0.7924], ["O", 0.8572, 0.3615, 0.5511], ["O", 0.2611, 0.0999, 0.7385], ["O", 0.1705, 0.4281, 0.878], ["Sr", 0.1117, 0.603, 0.6243], ["O", 0.1483, 0.5996, 0.509], ["Sr", 0.2439, 0.2644, 0.9368], ["O", 0.6067, 0.2579, 0.5814], ["O", 0.8751, 0.369, 0.4097], ["O", 0.5278, 0.606, 0.6372], ["Sr", 0.7466, 0.0051, 0.4585], ["O", 0.7661, 0.7743, 0.4414], ["Ti", 0.2928, 0.6336, 0.5352], ["Ti", 0.8336, 0.539, 0.5518], ["Sr", 0.017, 0.3968, 0.4951], ["O", 0.3591, 0.9376, 0.6553], ["O", 0.9512, 0.5623, 0.786], ["Sr", 0.4442, 0.5417, 0.7703], ["O", 0.6246, 0.122, 0.9831], ["O", 0.3719, 0.8749, 0.4042], ["O", 0.6759, 0.1201, 0.5174], ["O", 0.0474, 0.5155, 0.4335], ["O", 0.3426, 0.9205, 0.8384], ["O", 0.6957, 0.5684, 0.8075], ["O", 0.3004, 0.5859, 0.5861], ["Ti", 0.4659, 0.5165, 0.6782], ["Sr", 0.9874, 0.2212, 0.5961], ["O", 0.4227, 0.7527, 0.7832], ["Sr", 0.3198, 0.1548, 0.8092], ["O", 0.86, 0.5769, 0.5022], ["O", 0.5853, 0.4983, 0.7149], ["O", 0.869, 0.3793, 0.986], ["O", 0.626, 0.8959, 0.6013], ["Sr", 0.1288, 0.6221, 0.7425], ["Sr", 0.5009, 0.5011, 0.936], ["O", 0.8569, 0.3696, 0.8355], ["O", 0.5754, 0.9941, 0.7569], ["O", 0.7196, 0.5387, 0.9591], ["Sr", 0.6302, 0.7997, 0.8083], ["Ti", 0.7021, 0.2699, 0.5392], ["O", 0.4882, 0.4544, 0.4339], ["Ti", 0.2127, 0.9724, 0.6356], ["O", 0.7882, 0.7934, 0.7599], ["Sr", 0.0336, 0.2313, 0.865], ["O", 0.1785, 0.8817, 0.9073], ["Sr", 0.5713, 0.1624, 0.9057], ["O", 0.0729, 0.0401, 0.8333], ["Sr", 0.6462, 0.2734, 0.697], ["Sr", 0.0961, 0.6701, 0.8978], ["O", 0.1278, 0.6213, 0.9854], ["Sr", 0.4205, 0.7769, 0.6075], ["Sr", 0.763, 0.7512, 0.9296], ["O", 0.1267, 0.1157, 0.41], ["O", 0.4393, 0.3603, 0.6616], ["Ti", 0.193, 0.9659, 0.8624], ["O", 0.529, 0.7277, 0.9564], ["O", 0.4057, 0.5403, 0.511], ["O", 0.2736, 0.2903, 0.4374], ["O", 0.6249, 0.6216, 0.4069], ["O", 0.7869, 0.9544, 0.961], ["O", 0.8167, 0.8595, 0.6565], ["O", 0.0148, 0.2381, 0.949], ["Sr", 0.7871, 0.5931, 0.7375], ["O", 0.1576, 0.8287, 0.6161], ["O", 0.7051, 0.2062, 0.4315], ["Sr", 0.7379, 0.6803, 0.6279], ["O", 0.1453, 0.788, 0.8344], ["O", 0.5431, 0.1484, 0.8293], ["O", 0.9718, 0.5895, 0.6837], ["O", 0.2447, 0.5814, 0.8019], ["O", 0.8793, 0.0266, 0.5921], ["O", 0.9239, 0.6388, 0.5843], ["Sr", 0.3169, 0.9114, 0.4785], ["Sr", 0.9647, 0.8745, 0.802], ["O", 0.8065, 0.1461, 0.8909], ["O", 0.133, 0.9702, 0.5199], ["Ti", 0.2062, 0.1054, 0.5389], ["O", 0.1423, 0.3101, 0.8075], ["O", 0.3743, 0.6811, 0.8684], ["O", 0.8439, 0.3636, 0.7042], ["O", 0.6786, 0.578, 0.5628], ["O", 0.0666, 0.3734, 0.6408], ["O", 0.96, 0.9492, 0.4345], ["O", 0.375, 0.8847, 0.9843], ["O", 0.7119, 0.0933, 0.6614], ["Ti", 0.1211, 0.0171, 0.7247], ["Sr", 0.9943, 0.721, 0.4591], ["O", 0.1199, 0.0637, 0.6708], ["Sr", 0.0025, 0.8621, 0.5675], ["Sr", 0.4922, 0.4525, 0.5806], ["Sr", 0.8203, 0.3868, 0.9121], ["O", 0.6145, 0.3703, 0.8943], ["O", 0.3584, 0.108, 0.5163], ["Ti", 0.7783, 0.9935, 0.8722], ["Ti", 0.3077, 0.7456, 0.8258], ["Sr", 0.3886, 0.9001, 0.7302], ["O", 0.3883, 0.3767, 0.8175], ["Sr", 0.5156, 0.0626, 0.5671], ["O", 0.97, 0.7635, 0.9567], ["O", 0.2285, 0.0804, 0.5933], ["O", 0.4598, 0.2698, 0.9588]]}, "structure_after_r2scan": {"lattice_angstrom": [[10.88, 0.0, 0.0], [0.0, 10.88, 0.0], [0.0, 0.0, 34.377]], "sites_fractional": [["Si", 0.02, 0.0141, 0.3973], ["Si", 0.2225, 0.2265, 0.3986], ["Si", 0.9786, 0.4695, 0.394], ["Si", 0.264, 0.7728, 0.3931], ["Si", 0.4778, 0.9793, 0.3968], ["Si", 0.7686, 0.2703, 0.3948], ["Si", 0.5254, 0.513, 0.392], ["Si", 0.7255, 0.7309, 0.3982], ["Si", 0.1214, 0.3654, 0.3556], ["Si", 0.3735, 0.1274, 0.3587], ["Si", 0.1235, 0.8785, 0.3547], ["Si", 0.3731, 0.622, 0.3567], ["Si", 0.6318, 0.3748, 0.3535], ["Si", 0.8781, 0.1243, 0.3576], ["Si", 0.6248, 0.8754, 0.3578], ["Si", 0.874, 0.6256, 0.3587], ["Si", 0.9973, 0.2459, 0.3154], ["Si", 0.2523, 0.0029, 0.3164], ["Si", 0.9985, 0.7488, 0.3172], ["Si", 0.2473, 0.4967, 0.3172], ["Si", 0.4989, 0.249, 0.3171], ["Si", 0.7507, 0.0003, 0.3177], ["Si", 0.4994, 0.7499, 0.317], ["Si", 0.7534, 0.5039, 0.3157], ["Si", 0.125, 0.125, 0.2769], ["Si", 0.375, 0.375, 0.2769], ["Si", 0.125, 0.625, 0.2769], ["Si", 0.375, 0.875, 0.2769], ["Si", 0.625, 0.125, 0.2769], ["Si", 0.875, 0.375, 0.2769], ["Si", 0.625, 0.625, 0.2769], ["Si", 0.875, 0.875, 0.2769], ["Si", 0.0, 0.0, 0.2374], ["Si", 0.25, 0.25, 0.2374], ["Si", 0.0, 0.5, 0.2374], ["Si", 0.25, 0.75, 0.2374], ["Si", 0.5, 0.0, 0.2374], ["Si", 0.75, 0.25, 0.2374], ["Si", 0.5, 0.5, 0.2374], ["Si", 0.75, 0.75, 0.2374], ["Si", 0.125, 0.375, 0.1978], ["Si", 0.375, 0.125, 0.1978], ["Si", 0.125, 0.875, 0.1978], ["Si", 0.375, 0.625, 0.1978], ["Si", 0.625, 0.375, 0.1978], ["Si", 0.875, 0.125, 0.1978], ["Si", 0.625, 0.875, 0.1978], ["Si", 0.875, 0.625, 0.1978], ["Si", 0.0, 0.25, 0.1582], ["Si", 0.25, 0.0, 0.1582], ["Si", 0.0, 0.75, 0.1582], ["Si", 0.25, 0.5, 0.1582], ["Si", 0.5, 0.25, 0.1582], ["Si", 0.75, 0.0, 0.1582], ["Si", 0.5, 0.75, 0.1582], ["Si", 0.75, 0.5, 0.1582], ["Si", 0.125, 0.125, 0.1187], ["Si", 0.375, 0.375, 0.1187], ["Si", 0.125, 0.625, 0.1187], ["Si", 0.375, 0.875, 0.1187], ["Si", 0.625, 0.125, 0.1187], ["Si", 0.875, 0.375, 0.1187], ["Si", 0.625, 0.625, 0.1187], ["Si", 0.875, 0.875, 0.1187], ["Si", 0.9998, 0.0005, 0.0775], ["Si", 0.2489, 0.251, 0.0784], ["Si", 0.0023, 0.4971, 0.0792], ["Si", 0.2491, 0.7509, 0.0795], ["Si", 0.5025, 0.9976, 0.0809], ["Si", 0.7505, 0.2509, 0.0786], ["Si", 0.4986, 0.5018, 0.0781], ["Si", 0.7495, 0.7508, 0.0785], ["Si", 0.125, 0.3744, 0.037], ["Si", 0.3791, 0.1221, 0.0426], ["Si", 0.1253, 0.8721, 0.0385], ["Si", 0.3743, 0.6309, 0.0387], ["Si", 0.6229, 0.375, 0.0386], ["Si", 0.8765, 0.129, 0.0374], ["Si", 0.6228, 0.8762, 0.0392], ["Si", 0.8788, 0.6256, 0.0408], ["Si", 0.9774, 0.2753, 0.9954], ["Si", 0.2705, 0.9876, 0.0028], ["Si", 0.0213, 0.7231, 0.9991], ["Si", 0.2332, 0.5226, 0.9997], ["Si", 0.5169, 0.2235, 0.0011], ["Si", 0.7295, 0.0193, 0.0007], ["Si", 0.4765, 0.7778, 0.9984], ["Si", 0.7691, 0.4876, 0.0022], ["O", 0.7607, 0.9963, 0.8159], ["Sr", 0.9378, 0.2803, 0.77], ["Sr", 0.6145, 0.5758, 0.4823], ["O", 0.2113, 0.7368, 0.4359], ["Sr", 0.2723, 0.5162, 0.4482], ["Sr", 0.6101, 0.3651, 0.8314], ["O", 0.0993, 0.2446, 0.5355], ["O", 0.3431, 0.7976, 0.5366], ["O", 0.3279, 0.5778, 0.7051], ["Sr", 0.0042, 0.9909, 0.9431], ["Ti", 0.2259, 0.4337, 0.8294], ["O", 0.1435, 0.8574, 0.7375], ["O", 0.8905, 0.8742, 0.882], ["O", 0.5134, 0.0175, 0.4412], ["O", 0.2089, 0.0646, 0.9686], ["O", 0.2311, 0.1226, 0.8783], ["O", 0.9654, 0.0576, 0.7487], ["Ti", 0.7436, 0.9788, 0.6284], ["O", 0.6327, 0.925, 0.8866], ["Sr", 0.4098, 0.8634, 0.9087], ["Sr", 0.2348, 0.264, 0.6856], ["O", 0.8713, 0.5984, 0.8767], ["Sr", 0.7732, 0.9674, 0.7212], ["Sr", 0.4904, 0.241, 0.4612], ["O", 0.2937, 0.4714, 0.9607], ["O", 0.0901, 0.3838, 0.7234], ["O", 0.6054, 0.3706, 0.5092], ["Ti", 0.9796, 0.4206, 0.6867], ["Ti", 0.8457, 0.5398, 0.8275], ["O", 0.6955, 0.2289, 0.7687], ["Ti", 0.6376, 0.0972, 0.7946], ["O", 0.847, 0.3638, 0.5517], ["O", 0.2489, 0.0998, 0.7406], ["O", 0.1635, 0.4333, 0.878], ["Sr", 0.0964, 0.598, 0.6227], ["O", 0.1382, 0.6042, 0.5089], ["Sr", 0.2418, 0.2643, 0.9365], ["O", 0.598, 0.2548, 0.5798], ["O", 0.874, 0.3707, 0.4109], ["O", 0.5114, 0.6033, 0.6353], ["Sr", 0.7438, 0.0079, 0.4548], ["O", 0.761, 0.7752, 0.4418], ["Ti", 0.2825, 0.6397, 0.5339], ["Ti", 0.8233, 0.5403, 0.5507], ["Sr", 0.0073, 0.3979, 0.4931], ["O", 0.3413, 0.9449, 0.6549], ["O", 0.9446, 0.5822, 0.7873], ["Sr", 0.4421, 0.5426, 0.7708], ["O", 0.6246, 0.1233, 0.9864], ["O", 0.3704, 0.8745, 0.4056], ["O", 0.6804, 0.1197, 0.5166], ["O", 0.046, 0.5165, 0.4333], ["O", 0.3308, 0.927, 0.8359], ["O", 0.6867, 0.5686, 0.8076], ["O", 0.2874, 0.5876, 0.5844], ["Ti", 0.4567, 0.5158, 0.6781], ["Sr", 0.9774, 0.2195, 0.596], ["O", 0.4156, 0.7549, 0.7814], ["Sr", 0.3193, 0.1566, 0.8111], ["O", 0.8522, 0.576, 0.5013], ["O", 0.5798, 0.5055, 0.7139], ["O", 0.8694, 0.3809, 0.9878], ["O", 0.6148, 0.8943, 0.6026], ["Sr", 0.1261, 0.6203, 0.7422], ["Sr", 0.5055, 0.4957, 0.9408], ["O", 0.8539, 0.3742, 0.8348], ["O", 0.5595, 0.0011, 0.7597], ["O", 0.7228, 0.5432, 0.9611], ["Sr", 0.6186, 0.8007, 0.8099], ["Ti", 0.6947, 0.271, 0.5383], ["O", 0.4841, 0.4556, 0.4333], ["Ti", 0.1919, 0.9722, 0.6365], ["O", 0.7714, 0.795, 0.7603], ["Sr", 0.0277, 0.2294, 0.8646], ["O", 0.1737, 0.8823, 0.9069], ["Sr", 0.5902, 0.1593, 0.9105], ["O", 0.05, 0.033, 0.8349], ["Sr", 0.6373, 0.2766, 0.6987], ["Sr", 0.0814, 0.6771, 0.897], ["O", 0.1261, 0.6214, 0.9859], ["Sr", 0.3988, 0.7778, 0.6082], ["Sr", 0.7554, 0.7566, 0.9314], ["O", 0.1268, 0.1145, 0.4115], ["O", 0.4303, 0.3555, 0.6661], ["Ti", 0.179, 0.9632, 0.861], ["O", 0.5247, 0.7287, 0.9564], ["O", 0.3996, 0.5498, 0.5101], ["O", 0.2701, 0.2907, 0.438], ["O", 0.6218, 0.6222, 0.4071], ["O", 0.7846, 0.9593, 0.9621], ["O", 0.7971, 0.8572, 0.6591], ["O", 0.0147, 0.2397, 0.9509], ["Sr", 0.7817, 0.5974, 0.7366], ["O", 0.1432, 0.8245, 0.6179], ["O", 0.7015, 0.2124, 0.4319], ["Sr", 0.7146, 0.6891, 0.6238], ["O", 0.139, 0.7881, 0.835], ["O", 0.5424, 0.1503, 0.8335], ["O", 0.9734, 0.5865, 0.6856], ["O", 0.2408, 0.5827, 0.802], ["O", 0.8696, 0.0221, 0.5949], ["O", 0.9096, 0.6407, 0.584], ["Sr", 0.3009, 0.9188, 0.4775], ["Sr", 0.9568, 0.8631, 0.8004], ["O", 0.8162, 0.1387, 0.8915], ["O", 0.1185, 0.976, 0.5193], ["Ti", 0.1923, 0.1088, 0.5393], ["O", 0.1373, 0.311, 0.8078], ["O", 0.3829, 0.6929, 0.865], ["O", 0.8357, 0.3661, 0.706], ["O", 0.6672, 0.5796, 0.5606], ["O", 0.0565, 0.3695, 0.6415], ["O", 0.96, 0.9489, 0.4347], ["O", 0.3744, 0.8865, 0.985], ["O", 0.7017, 0.0947, 0.6632], ["Ti", 0.1093, 0.0152, 0.7274], ["Sr", 0.9887, 0.7224, 0.4569], ["O", 0.1036, 0.0579, 0.6737], ["Sr", 0.9952, 0.8646, 0.5671], ["Sr", 0.4813, 0.453, 0.5754], ["Sr", 0.8286, 0.398, 0.9133], ["O", 0.623, 0.3687, 0.8982], ["O", 0.3475, 0.1089, 0.519], ["Ti", 0.7816, 0.9891, 0.8709], ["Ti", 0.303, 0.7499, 0.8241], ["Sr", 0.3788, 0.9045, 0.7305], ["O", 0.3842, 0.3787, 0.8195], ["Sr", 0.5195, 0.0538, 0.5619], ["O", 0.9666, 0.7665, 0.9579], ["O", 0.1898, 0.0812, 0.5942], ["O", 0.4586, 0.2659, 0.96]]}, "definitions": "The barrier for holes is the channel's valence edge less the insulator's, and that for electrons is the insulator's conduction edge less the channel's. By our own rule, the glass's valence edge passes over one filled level for every 20 anions, which in oxides usually puts it 0.2 to 0.7 eV under the highest, and with nitrogen can put it further. Its conduction edge passes over up to as many empty levels that are spread over fewer than ten atoms.", "run_times": ["r²SCAN and HSE06 on the channel's crystal in our DFT code (8 atoms): 26 s on 16 vCPUs (Intel Xeon).", "melt, quench and vibrations of the glass with PET-MAD, 6 runs (101 atoms): 1,499 to 1,997 s each on 4 vCPUs (AMD EPYC).", "r²SCAN relaxation of the glass in our DFT code, 6 runs (101 atoms): 167 to 757 s each on 16 vCPUs (AMD EPYC, Intel Xeon).", "levels of the glass in our DFT code, once with HSE06 and twice with dielectric-dependent PBE0, 6 runs (101 atoms): 287 to 1,269 s each on 16 vCPUs (AMD EPYC, Intel Xeon).", "melt and quench of the insulator on the channel with PET-MAD, 10 runs (219 atoms): 467 to 1,057 s each on 16 vCPUs (AMD EPYC, Intel Xeon).", "r²SCAN relaxation of the stack in our DFT code, 10 runs (219 atoms): 184 to 561 s each on 16 vCPUs (AMD EPYC, Intel Xeon)."]}